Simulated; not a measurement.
{"formula": "MnNbVO6", "space_group": "Cm", "property": "magnetocrystalline anisotropy and orbital moments", "method": {"name": "r²SCAN with spin–orbit coupling, in the projected form, by second variation", "program": "dft", "known_error": "On insulators with first-row d³ or high-spin d⁵ ions in our tests, it missed the measured anisotropy by up to 0.35 meV per magnetic atom. On eight of those in the DFT code, second variation missed by up to 0.13 meV, which was half of that crystal's measured value, and gave the wrong sign for one with a tiny anisotropy. r²SCAN has no unique form for spins that can tilt. On 60 random magnets with small cells, in the DFT code but with older PAW data and coarser k-meshes, the spin–orbit part in its multicollinear form, which we trust less, differed from the projected form's by a median of 21%, and had the other sign for 6. In the projected form, second variation came within 10% of self-consistent runs for 56 of the 58 of those that had both."}, "notes": ["The anisotropy is for 0 K, and includes the dipolar energy. We haven't tested the orbital moments against measurements.", "An element's sites are numbered as they come in the structure.", "The remaining notes are on the crystal's structure and ground state.", "In our tests on oxides of divalent Mn or Ni, the gap in r²SCAN with a U was mostly too narrow, by up to 1.8 eV.", "r²SCAN+U can choose the wrong magnetic order, or give one to a crystal that really has none."], "caution": "Some of these results are doubtful; see the notes after them.", "structure": {"cell": {"a": 9.576, "b": 3.645, "c": 6.77, "beta": 114.39}, "sites": [["Mn", "2a", 0, 0, 0], ["Nb", "2a", 0.1835, 0, 0.6362], ["V", "2a", 0.8145, 0, 0.3481], ["O", "2a", 0.0184, 0, 0.7059], ["O", "2a", 0.3053, 0, 0.4169], ["O", "2a", 0.3506, 0, 0.8943], ["O", "2a", 0.663, 0, 0.1104], ["O", "2a", 0.6942, 0, 0.5458], ["O", "2a", 0.9713, 0, 0.2912]], "relaxed_in": "r²SCAN+U (U = 1.7 eV on Mn and 1 eV on V)", "starting_structure": "a calculated one from the Open Quantum Materials Database"}, "values": {"anisotropy_constant_MJ_per_m3": 0.0094, "anisotropy_energy_meV_per_magnetic_atom": 0.0063, "easy_axis": "[1 0 0.35]", "hard_axis": "[0.13 0 1]", "direction_is_clear_of_the_known_error": false, "orbital_moments_μB": {"spins along [1 0 0.35]": {"V": -0.003}, "spins along b": {"V": -0.002}}}, "ground_state": {"method": "r²SCAN+U", "program": "dft", "energy_above_hull_meV_per_atom": 36, "magnetic_order": "antiferromagnetic"}, "notes_on_the_results": {"notes": ["In the calculated order, spins are parallel out to 5.12 Å, and opposed in all of the Mn–Mn pairs at 6.73 Å and in all at 6.77 Å. The real crystal's pattern can be another.", "Spin–orbit coupling is added to the collinear state by second variation. In r²SCAN the spin moments within atomic spheres are Mn ±4.08, V ±0.15, O3 ±0.03 μB. This calculation leaves out the U, so its moments and gap differ from the ground state's. Without spin–orbit coupling, and on a rough k-mesh, the gap is about 1.0 eV.", "The easiest direction comes out as [1 0 0.35]. Spins along b cost 0.0063 meV per magnetic atom more, and along [0.13 0 1], the hardest, 0.1003. The barrier between the first two is K = 0.0094 MJ/m³. K is less than semilocal functionals usually miss by in an insulator, so which direction is easier isn't settled.", "In meV per magnetic atom, the energy along b less that along [1 0 0.35] is made of +0.054 from spin–orbit coupling in second variation and −0.048 from the dipolar fields between the atoms (without a sample's shape). Half the change in each element's spin–orbit energy is Mn +0.023, Nb +0.018, V +0.017, O −0.005. That splits what two elements cause together equally between them, and would add up to the first part if second order were exact.", "Orbital moments are means over a site's atoms, projected on orthogonalised (Löwdin) atomic orbitals, in second variation, and positive where parallel to the atom's spin.", "The dipolar part is summed over the spin density of the run without spin–orbit coupling. It leaves out each atom's field on itself, taking an atom to be all the points that lie nearest to it. With touching spheres as the atoms, it would be −0.037 meV per magnetic atom, in place of −0.048.", "In its projected form, r²SCAN sees the spin density only along the direction that is being tested, so a tilt of the spins away from that direction has no exchange field.", "The finest k-mesh has 432 points, with a smearing of 0.05 eV. The directions are compared by their free energies at that smearing. The PAW data and the cutoff, of 594 eV, are the defaults of the DFT code."]}, "run_times": {"this_property": ["r²SCAN single point (18 atoms, 54 k-points, spin-polarised): 22 s on 4 vCPUs (Intel Xeon).", "NumPy and SciPy, dipolar sum over the spin density: 9 s on 4 vCPUs (Intel Xeon).", "r²SCAN single point with force-theorem magnetic anisotropy, continued from the converged state, 2 runs (18 atoms, 54 k-points, spin-polarised): 93 s and 5.0 min (432-point k-mesh for the non-self-consistent bands) on 4 vCPUs (Intel Xeon).", "Together these used 28 vCPU-minutes."]}}